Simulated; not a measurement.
{"formula": "Pu2SnCl8", "space_group": "C2/m", "property": "magnetic ground state among collinear orders", "method": {"name": "r²SCAN+rVV10", "program": "dft", "known_error": "On compounds of Ce, Yb and the actinides in our tests, it told rightly whether a magnet has a net moment or is an antiferromagnet in 29 of 41, and gave moments to 30 of 43 that have no magnetic order."}, "notes": ["The moments are spins alone, and a site's is that within a sphere whose radius is about 0.4 of its atom's shortest bond.", "The values with spin–orbit coupling rest on a further run, with no atom moved and the spins started along c. All the others leave it out. A small change in an actinide's spin doesn't show that the coupling matters little.", "A partly filled 5f shell has several states in r²SCAN, and a calculation can end in one that is up to 0.1 eV per atom above the lowest, with another gap and another ranking of the magnetic orders.", "The moments on plutonium are the spins alone, without the orbital moment, which opposes the spin and is usually as large or larger. The real moments on plutonium, and their order, may be quite different, or they may vanish. With five 5f electrons plutonium's real moment is about 1 μB at most, and with six it is zero, so a larger spin here doesn't mean a larger real moment.", "The fillings of the 5f orbitals in these states weren't compared, so some of the difference between them may not be a coupling of the spins.", "r²SCAN puts the filled 5f levels of plutonium too high and the empty ones too low, so the real gap may be much wider than r²SCAN's, as it was by 1.5 to 2 eV in our tests of three dioxides."], "caution": "Some of these results are doubtful; see the notes after them.", "values": {"magnetic_order": "antiferromagnetic", "kind_of_order_is_decided_in_this_method": true, "net_moment_μB_per_formula_unit": 0.0, "site_moments_μB": {"Pu": [4.71, -4.71]}, "with_spin_orbit": {"sizes_of_spin_moments_μB": {"Pu": 4.54}}, "without_it_on_the_same_k_points": {"sizes_of_spin_moments_μB": {"Pu": 4.71}}, "list_of_orders": [{"order": "the ground state's order (spins opposed in all of the Pu–Pu pairs at 4.03 Å, half at 6.25 Å, all at 6.91 Å and all at 7.16 Å)", "energy_meV_per_magnetic_atom": -3.4}, {"order": "spins opposed in all of the Pu–Pu pairs at 4.03 Å, half at 6.25 Å, all at 6.91 Å and none at 7.16 Å", "energy_meV_per_magnetic_atom": -2.6}, {"order": "spins opposed in all of the Pu–Pu pairs at 4.03 Å, half at 6.25 Å, none at 6.91 Å and none at 7.16 Å", "energy_meV_per_magnetic_atom": -1.9}, {"order": "spins opposed in all of the Pu–Pu pairs at 4.03 Å, half at 6.25 Å, none at 6.91 Å and all at 7.16 Å", "energy_meV_per_magnetic_atom": -1.7}, {"order": "parallel spins", "energy_meV_per_magnetic_atom": 0}]}, "structure": {"cell": {"a": 20.141, "b": 4.042, "c": 7.148, "beta": 88.33}, "sites": [["Pu", "4i", 0.3391, 0, 0.6652], ["Sn", "2a", 0, 0, 0], ["Cl", "4i", 0.1101, 0, 0.5557], ["Cl", "4i", 0.1421, 0, 0.0523], ["Cl", "4i", 0.2643, 0, 0.3157], ["Cl", "4i", 0.4786, 0, 0.737]], "relaxed_in": "r²SCAN+rVV10", "starting_structure": "a calculated one from the Alexandria database"}, "ground_state": {"method": "r²SCAN+rVV10", "program": "dft", "energy_above_hull_meV_per_atom": 62}, "notes_on_the_results": {"notes": ["By their coarse meshes of k-points, the list's energies can be several meV off.", "Spins are opposed in all of the Pu–Pu pairs at 4.04 Å and in half at 4.80 Å. The spins form (1 1 −1) layers 1.2 to 2.3 Å apart, two up and two down.", "This is the lowest state found from 17 collinear starts. The list's distances and energies, per Pu, are from rougher runs with fewer k-points, on the structure relaxed from parallel spins. With the two compared states relaxed and with the full k-points, this state lies 21 meV per Pu below parallel spins. The list leaves out further states, from −0.1 up."]}}